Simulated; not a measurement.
{"film": "borophosphosilicate glass with three B and two P to 14 Si", "guest": "V", "charge": "0", "method": "Plane-wave PAW DFT in our DFT code, at Γ, in fixed periodic cells with one added atom of the guest. Many starts were proposed by a learned potential, and r²SCAN found every structure here, with a cutoff of 330 eV, coarse grids and a held total spin. Energies are single points at those structures, with a free spin and the program's search for lower electronic states, in r²SCAN, r²SCAN+rVV10 and PBEsol at 570 eV, and in HSE06 and DD-PBE0 at 510 eV. (The cutoffs are smooth, and the program's warnings quote their upper ends, 10% higher.) Another method may prefer another site, spin or path than r²SCAN's. DD-PBE0 is PBE0 with 1/ε∞ of exact exchange, here 0.46. A full shell with a wide gap was tested for a magnetic state only in r²SCAN. There is no spin–orbit coupling, and no thermal or zero-point term. A cell's highest filled and lowest empty Kohn–Sham levels are given where they lie at the guest, shifted for its images, which can put them outside the gap.", "cells": "The film is modelled by 5 periodic cells, with no surface, which were chosen from 12 for a low energy and a wide gap. Each was built from chosen groups, with no dangling bond, by Wooten, Winer and Weaire's bond switching on our own rough springs, at a chosen 2.18 g/cm³, so its chemistry is assumed, and a deposited film has more defects. The learned potential PET-MAD-S 1.6 then relaxed each, with or without a brief anneal, and kept whichever of 40 or more local disturbances lowered it, and r²SCAN+rVV10 relaxed it to zero stress. This record uses 2 of them.", "check_against_measurements": "This film and charge haven't been checked. In the method's main check, which it missed, singly charged ions' barriers in SiO₂ and As₂Se₃ were about a quarter too low. Six looser comparisons were from 56% too low to 31% too high, and four disputed or doubtful measurements were missed by factors of 2 to 9.", "known_errors": "Cells' barriers scatter by a median 21% of their mean. A missed chain leaves a barrier too high, and a missed site too low. Searched twice as hard from another seed, 11 barriers under 2.8 eV moved by a mean of 7% (37% at worst). Higher ones are usually too high: 11 moved by a mean of 12% (39% at worst), mostly downwards. The RPA, at r²SCAN's structures, differed from 113 full shells' barriers by a mean of 4%, and VASP's r²SCAN from 14 barriers by 1%. In cells four times as large, 9 barriers at charge +1 moved by a mean of 1.4%, and 3 other saddles weren't found again. Real films have rarer and deeper traps, and other defects, than a few small cells do.", "film_alone": {"atoms_in_a_cell": {"Si": 28, "B": 6, "P": 4, "O": 75}, "density_g_per_cm3": 2.26, "r²SCAN_permittivity_at_Γ_as_a_median_of_three_cells": {"static": 3.95, "optical": 2.19}, "gap_at_Γ_eV": {"r²SCAN": 5.89, "r²SCAN+rVV10": 5.76, "PBEsol": 5.25, "HSE06": 7.01, "DD-PBE0": 9.91}}, "definitions": "A cell's barrier is the highest top on the lowest chain of hops found that takes the guest from its lowest site to a site at least 10 Å away, and counts from the lowest site. The search, in r²SCAN, pulled the guest from the low sites in many directions, ran elastic bands between some of them, converged the saddles that mattered, and relaxed to both sides of each. The other methods were run only at the first site and r²SCAN's one or two highest tops, so they can miss their own highest. It's that atom's own barrier, with no field and no other defect. The charge is the whole cell's, and the barrier has no correction for its images. The film's strain energy is that of its atoms as they stand, with the guest taken away, over the untouched film. Its lasting change compares the last site with the first, each emptied and relaxed. Two of the film's atoms count as bonded up to 0.33 Å over their covalent radii's sum, unless both are Si, Ge, B or P and they share two or more N, O or C neighbours. A bond is listed as broken or made only if their distance also changes by over 0.5 Å, and a metal's contacts with metals, Si or Ge aren't listed.", "this_charge's_mean_energy_over_the_stablest_at_mid-gap_eV": {"r²SCAN": 0.0, "HSE06": 0.0}, "mean_barrier_eV": {"r²SCAN": 3.18, "r²SCAN+rVV10": 3.16, "PBEsol": 2.97, "HSE06": 3.29, "DD-PBE0": 3.62}, "methods_spread_percent_of_r²SCAN's": 20, "methods_agree_on_the_cells'_order": true, "rates": {"about": "log₁₀ of the rate a second of such a move, from each method's mean barrier, with an assumed prefactor of 10¹³ a second, no field, and the film and the charge unchanged. An error of 0.2 eV is 1.5 powers of ten at 400 °C.", "100 °C": {"r²SCAN": -29.9, "r²SCAN+rVV10": -29.7, "PBEsol": -27.1, "HSE06": -31.4, "DD-PBE0": -35.9, "r²SCAN's_slowest_and_fastest_cells": [-37.2, -22.7]}, "400 °C": {"r²SCAN": -10.8, "r²SCAN+rVV10": -10.7, "PBEsol": -9.2, "HSE06": -11.6, "DD-PBE0": -14.1, "r²SCAN's_slowest_and_fastest_cells": [-14.8, -6.8]}}, "by_cell": {"cell 1": {"search": "8 paths that a learned potential proposed, 385 pulls (32 of them drawing together atoms of the film that had lost a bond) and 9 bands met 304 sites and 36 converged saddles, in 24,985 force calls, of which the last 8,010 gained little or nothing.", "barrier_eV": {"PBEsol": 3.64, "HSE06": 3.88, "DD-PBE0": 4.27}, "r²SCAN": {"lowest_site": {"film's_bonds_changed": {"broken": {"P–O": 1}, "made": {"B–O": 1}}, "neighbours_Å": "O 1.98, O 2.07, O 2.12, O 2.16, O 2.16, O 2.74", "guest's_Bader_charge_e": 1.54, "cell's_moment_μB": 3.0, "guest's_Hirshfeld_moment_μB": 2.64, "highest_filled_level": {"over_the_film's_valence_edge_eV": 3.44, "share_on_the_guest": 0.82}, "film's_strain_energy_eV": 6.93, "atoms_within_3.6_Å_of_the_guest_xyz": "O 0.16 -1.49 -1.30; O 0.38 1.51 -1.37; O -2.01 0.55 -0.37; O -0.75 -1.28 1.57; O 2.15 -0.06 0.22; O -1.06 2.11 1.40; B -2.63 -0.69 -0.66; O 1.38 -0.11 2.62; Si -2.14 2.06 0.22; Si 0.41 -1.43 2.69; Si 2.62 0.42 1.74; B -2.27 -1.49 1.67; O -2.79 -1.57 0.32; P -0.44 2.60 -1.95; Si 3.02 -0.70 -1.05; P 0.96 -2.79 -1.50; O -1.61 3.04 -1.00"}, "highest_top": {"distance_from_the_lowest_site_Å": 5.1, "film's_bonds_changed_since_then": {"broken": {"P–O": 1}, "made": {"B–O": 1}}, "neighbours_Å": "O 1.91, O 2.08, O 2.24, O 2.27", "guest's_Bader_charge_e": 1.54, "cell's_moment_μB": 3.0, "guest's_Hirshfeld_moment_μB": 2.7, "highest_filled_level": {"over_the_film's_valence_edge_eV": 1.01, "share_on_the_guest": 0.79}, "lowest_empty_level": {"over_the_film's_valence_edge_eV": 2.7, "share_on_the_guest": 0.87}, "film's_strain_energy_eV": 9.64, "atoms_within_3.6_Å_of_the_guest_xyz": "O -1.80 -0.58 -0.28; O 2.06 0.17 -0.26; O -0.18 -0.63 2.14; O 0.56 0.14 -2.20; Si 1.83 1.06 -1.68; P -1.77 -2.09 -0.46; O -0.66 -2.43 -1.44; O 1.18 2.47 -1.32; Si -0.23 -2.32 2.01; O 1.15 -2.68 1.31; Si 0.91 0.24 3.07; O -1.48 -2.69 0.98; Si 3.09 0.44 1.04; O 2.32 -0.03 2.37; O 0.53 1.78 2.99"}, "hops": [{"top_eV": 3.13, "top_is": "the highest point of a pull or a band, as no saddle converged", "neighbours_at_the_top_Å": "O 1.89, O 1.91, O 2.09, O 2.21, O 2.28, O 2.66", "next_site_eV": 0.29, "neighbours_there_Å": "O 2.05, O 2.11, O 2.16, O 2.19, O 2.24, O 2.38", "guest_moves_Å": 2.8, "film's_largest_move_Å": 2.4, "lesser_sites_passed": 5}, {"top_eV": 2.53, "top_is": "the highest point of a pull or a band, as no saddle converged", "neighbours_at_the_top_Å": "O 1.97, O 2.13, O 2.15, O 2.15, O 2.19", "next_site_eV": 1.06, "neighbours_there_Å": "O 2.10, O 2.15, O 2.16, O 2.21, O 2.35, P 2.49", "guest_moves_Å": 0.0, "film's_largest_move_Å": 2.2}, {"top_eV": 3.7, "neighbours_at_the_top_Å": "O 1.98, O 2.15, O 2.15, O 2.20, O 2.34, O 2.74, O 2.74", "next_site_eV": 2.3, "neighbours_there_Å": "O 2.10, O 2.11, O 2.12, O 2.12, P 2.61, O 2.66", "guest_moves_Å": 3.0, "film's_largest_move_Å": 2.6, "lesser_sites_passed": 6}, {"top_eV": 3.3, "neighbours_at_the_top_Å": "O 2.07, O 2.08, O 2.14, O 2.15, O 2.56, O 2.59, O 2.71", "next_site_eV": 2.33, "neighbours_there_Å": "O 2.07, O 2.12, O 2.14, O 2.14, O 2.24, O 2.26", "guest_moves_Å": 3.4, "film's_largest_move_Å": 1.1, "lesser_sites_passed": 1}, {"neighbours_at_the_top_Å": "O 1.91, O 2.08, O 2.24, O 2.27", "next_site_eV": 1.59, "neighbours_there_Å": "O 2.01, O 2.20, O 2.20, O 2.25, O 2.39, O 2.68", "guest_moves_Å": 3.1, "film's_largest_move_Å": 1.8, "lesser_sites_passed": 2}, {"top_eV": 3.54, "top_is": "the highest point of a pull or a band, as no saddle converged", "neighbours_at_the_top_Å": "O 2.24, O 2.26, O 2.29, O 2.31, O 2.35", "next_site_eV": 1.62, "neighbours_there_Å": "O 2.05, O 2.09, O 2.17, O 2.29, O 2.41, O 2.78", "guest_moves_Å": 5.9, "film's_largest_move_Å": 1.1, "lesser_sites_passed": 3}], "film's_bonds_changed_at_the_end": {"made": {"B–O": 1}}, "lasting_change_in_the_film_eV": -0.47}}, "cell 2": {"search": "8 paths that a learned potential proposed, 275 pulls (54 of them drawing together atoms of the film that had lost a bond) and 19 bands met 240 sites and 48 converged saddles, in 23,151 force calls, of which the last 5,524 gained little or nothing.", "barrier_eV": {"r²SCAN": 2.64, "r²SCAN+rVV10": 2.61, "PBEsol": 2.31, "HSE06": 2.69, "DD-PBE0": 2.96}, "r²SCAN": {"lowest_site": {"film's_bonds_changed": {"broken": {"P–O": 1}}, "neighbours_Å": "O 1.92, O 1.93, O 2.00", "guest's_Bader_charge_e": 1.49, "cell's_moment_μB": 3.0, "guest's_Hirshfeld_moment_μB": 2.74, "highest_filled_level": {"over_the_film's_valence_edge_eV": 3.57, "share_on_the_guest": 0.82}, "lowest_empty_level": {"over_the_film's_valence_edge_eV": 5.55, "share_on_the_guest": 0.77}, "film's_strain_energy_eV": 6.61, "atoms_within_3.6_Å_of_the_guest_xyz": "O -0.75 1.76 0.04; O 1.64 0.31 -0.96; O -0.53 -1.52 -1.19; O -2.25 -1.03 1.41; P 0.17 -2.21 -2.32; P -0.51 3.08 -0.77; Si 2.37 -0.27 -2.21; O 1.14 3.09 -1.07; O 1.61 -1.76 -2.58"}, "highest_top": {"distance_from_the_lowest_site_Å": 4.6, "film's_bonds_changed_since_then": {"made": {"Si–O": 1}}, "neighbours_Å": "O 1.94, O 2.04, O 2.12, O 2.20, O 2.77", "guest's_Bader_charge_e": 1.49, "cell's_moment_μB": 3.0, "guest's_Hirshfeld_moment_μB": 2.7, "highest_filled_level": {"over_the_film's_valence_edge_eV": 2.53, "share_on_the_guest": 0.77}, "lowest_empty_level": {"over_the_film's_valence_edge_eV": 4.38, "share_on_the_guest": 0.81}, "film's_strain_energy_eV": 7.93, "atoms_within_3.6_Å_of_the_guest_xyz": "O -0.54 -1.79 0.52; O 1.46 -1.27 -0.65; O -0.29 1.99 0.67; O 0.21 1.45 -1.63; P 0.30 -2.51 -0.61; O -0.46 -1.88 -1.98; Si -0.38 2.75 -0.80; O -3.02 0.81 -0.40; O 1.23 -0.36 2.99; Si -0.37 2.36 2.27; O -1.01 1.05 2.98; O 3.30 0.28 -0.45; Si 3.09 -1.41 -0.09; Si 1.10 1.22 -3.00"}, "hops": [{"top_eV": 2.43, "top_is": "the highest point of a pull or a band, as no saddle converged", "neighbours_at_the_top_Å": "O 1.94, O 2.01, O 2.05, O 2.28, O 2.66", "next_site_eV": 1.69, "neighbours_there_Å": "O 1.88, O 2.05, O 2.16, O 2.30, O 2.74", "guest_moves_Å": 4.3, "film's_largest_move_Å": 2.4, "lesser_sites_passed": 3}, {"top_eV": 2.38, "top_is": "the highest point of a pull or a band, as no saddle converged", "neighbours_at_the_top_Å": "O 1.97, O 1.97, O 2.12, O 2.33, O 2.59", "next_site_eV": 0.54, "neighbours_there_Å": "O 1.89, O 1.90, O 2.00", "guest_moves_Å": 2.6, "film's_largest_move_Å": 1.6, "lesser_sites_passed": 3}, {"top_eV": 2.64, "neighbours_at_the_top_Å": "O 1.94, O 2.04, O 2.12, O 2.20, O 2.77", "next_site_eV": 0.69, "neighbours_there_Å": "O 1.95, O 1.95, O 1.98, O 2.20", "guest_moves_Å": 6.0, "film's_largest_move_Å": 3.5, "lesser_sites_passed": 9}, {"top_eV": 1.89, "top_is": "the highest point of a pull or a band, as no saddle converged", "neighbours_at_the_top_Å": "O 1.94, O 1.99, O 2.18, O 2.68, O 2.71", "next_site_eV": 1.22, "neighbours_there_Å": "O 1.95, O 2.06, O 2.15, O 2.23, O 2.45", "guest_moves_Å": 1.5, "film's_largest_move_Å": 2.0, "lesser_sites_passed": 6}, {"top_eV": 2.47, "top_is": "the highest point of a pull or a band, as no saddle converged", "neighbours_at_the_top_Å": "O 2.00, O 2.29, O 2.29, O 2.45, O 2.50, O 2.76, O 2.78", "next_site_eV": 1.23, "neighbours_there_Å": "O 1.91, O 2.01, O 2.20, O 2.29", "guest_moves_Å": 1.4, "film's_largest_move_Å": 0.8, "lesser_sites_passed": 1}, {"top_eV": 2.47, "neighbours_at_the_top_Å": "O 1.94, O 2.14, O 2.14, O 2.18", "next_site_eV": 2.35, "neighbours_there_Å": "O 2.00, O 2.12, O 2.15, O 2.20, O 2.43, O 2.53", "guest_moves_Å": 2.4, "film's_largest_move_Å": 0.7}], "film's_bonds_changed_at_the_end": {"broken": {"Si–O": 1}, "made": {"Si–O": 2}}, "lasting_change_in_the_film_eV": 4.42}}}, "doubts": ["Some of these results are doubtful; see the notes after them."], "notes_on_the_results": {"doubts": ["In cell 1 the guest leaves the film damaged, so a lower way probably exists, which may be a collective one.", "In cell 2 the guest leaves the film damaged, so a lower way probably exists, which may be a collective one."]}, "run_times": ["further relaxations at one charge, in r²SCAN at the searches' cutoff, in our DFT code, 2 runs (114 atoms): 239 to 296 s each on one H100.", "a stretch of the search for hops, in r²SCAN at the searches' cutoff, in our DFT code, 5 runs (114 atoms): 831 to 4,228 s each on one H100.", "searches for saddles and their ends with a learned potential, and not DFT, 4 runs (114 atoms): 586 to 683 s each on one shared H100.", "saddles from proposed paths, in r²SCAN at the searches' cutoff, in our DFT code, 2 runs (114 atoms): 536 to 994 s each on one H100.", "single points in r²SCAN, with the search for lower states, in our DFT code, 8 runs (113 to 114 atoms): 231 to 1,078 s each on 8 vCPUs (AMD EPYC 9755).", "single points in r²SCAN, then r²SCAN+rVV10, then PBEsol, with the search for lower states, in our DFT code, 6 runs (114 atoms): 231 to 389 s each on 8 vCPUs (AMD EPYC 9755).", "single points in HSE06, then DD-PBE0, with the search for lower states, in our DFT code, 6 runs (114 atoms): 36 to 56 s each on one H100.", "relaxations of the film with the guest taken out, in r²SCAN at the searches' cutoff, in our DFT code, 2 runs (113 atoms): 667 to 739 s each on 4 vCPUs (AMD EPYC 9755).", "bands that could complete a lower chain, in r²SCAN at the searches' cutoff, in our DFT code (114 atoms): 96 s on one H100."]}